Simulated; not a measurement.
{"formula": "K2NiS2", "space_group": "Immm", "property": "spin–orbit splittings at the band edges", "method": {"name": "r²SCAN with spin–orbit coupling", "program": "dft", "known_error": "In our tests on 11 semiconductors with no atom heavier than tellurium, r²SCAN's split-off energies were typically 5% under the measured ones (in Carrier and Wei, arXiv:cond-mat/0403409), while its gaps are usually too narrow, and its spin splittings have had only one test against measurement (Sakano et al., arXiv:1205.3005)."}, "notes": ["The bands, and so the gap, were made self-consistent with spin–orbit coupling, with no atom moved.", "The crystal has an inversion, which with time reversal keeps every level twofold, so no band's spins are split.", "Coordinates of k are in the reciprocal axes of the conventional cell."], "structure": {"cell": {"a": 3.411, "b": 7.076, "c": 9.379}, "sites": [["K", "4i", 0, 0, 0.3098], ["Ni", "2b", 0, 0.5, 0.5], ["S", "4g", 0, 0.2054, 0]], "relaxed_in": "r²SCAN", "starting_structure": "a calculated one from the Alexandria database"}, "values": {"r²SCAN_gap_without_the_coupling_eV": 0.95, "r²SCAN_gap_with_the_coupling_eV": 0.95, "valence_top_at": "zone-boundary point k = (0, 0, 1)", "conduction_bottom_at": "near k = (0.26, 0.52, 0)", "valence_spin_splitting_meV": 0, "valence_spin_splitting_coefficient_α_eV_Å": 0, "conduction_spin_splitting_meV": 0, "conduction_spin_splitting_coefficient_α_eV_Å": 0}, "ground_state": {"method": "r²SCAN", "program": "dft", "energy_above_hull_meV_per_atom": 0, "magnetic_order": "none"}, "notes_on_the_results": {"notes": ["Without the coupling, neither edge is a threefold level that lies clear of the other bands, so no split-off energy is given.", "The remaining notes are on the crystal's structure and ground state.", "At its size, the gap in r²SCAN is typically 20 to 40% too narrow, by our tests, and can be under half the real one."]}, "run_times": {"this_property": ["r²SCAN+SOC single point with band energies (5 atoms, 135 k-points, with a search for the band edges over many further k-points): 10 s on 16 vCPUs (Intel Xeon)."]}}